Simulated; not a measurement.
{"formula": "Na2Mn(CO3)(PO4)", "space_group": "P2_1/m", "property": "Bader charges", "method": {"name": "r²SCAN+U (U = 1.7 eV on Mn), with Bader's analysis of the density", "program": "our DFT code", "known_error": "In our tests on over 100 crystals, our DFT code's and VASP's mean charges of an element differed by 0.01 e in the median, and by about 0.3 e at most, in perchlorates, where our DFT code's match a calculation with all the electrons."}, "notes": ["Sites are numbered by element in the order of the structure's list, and are given only where an element's atoms differ by 0.05 e or more.", "A Bader charge is not an oxidation state: in a salt it's usually smaller, and in an alloy it also counts how the atoms share the space.", "Our own script averages the atoms' charges, and gives any maximum of the density on a bond between two like atoms of a non-metal or metalloid to those atoms.", "The remaining notes are on the crystal's structure and ground state.", "In our tests on oxides, the gap in r²SCAN with a U missed measured ones by 0.5 eV on average, and was about as often too wide as too narrow.", "r²SCAN+U can choose the wrong magnetic order, or give one to a crystal that really has none."], "caution": "The crystal's structure or ground state is in some doubt; see the notes after the results.", "values": {"mean_charges_e": {"Na": 0.9, "Mn": 1.88, "C": 2.39, "P": 3.87, "O": -1.42}, "charges_of_unlike_sites_e": {"O1": -1.19, "O2": -1.33, "O3": -1.5, "O4": -1.31, "O5": -1.57, "O6": -1.52}, "mean_basin_volumes_Å3": {"Na": 8.5, "Mn": 8.4, "C": 3.4, "P": 2.8, "O": 16.2}}, "structure": {"cell": {"a": 5.185, "b": 6.462, "c": 8.968, "beta": 90.37}, "sites": [["Na", "4f", 0.2257, 0.0057, 0.2679], ["Mn", "2e", 0.2292, 0.25, 0.857], ["C", "2e", 0.2892, 0.25, 0.5793], ["P", "2e", 0.6999, 0.25, 0.072], ["O", "2e", 0.0753, 0.25, 0.66], ["O", "2e", 0.2774, 0.25, 0.441], ["O", "2e", 0.3985, 0.25, 0.0499], ["O", "2e", 0.4946, 0.25, 0.6592], ["O", "2e", 0.8283, 0.25, 0.9192], ["O", "4f", 0.2246, 0.5582, 0.8367]], "relaxed_in": "r²SCAN+U (U = 1.7 eV on Mn)", "starting_structure": "a calculated one from the Materials Project"}, "ground_state": {"method": "r²SCAN+U", "program": "our DFT code", "energy_above_hull_meV_per_atom": 0, "magnetic_order": "ferromagnetic", "kind_of_order_is_decided_in_this_method": false}, "notes_on_the_results": {"notes": ["The basins leave out 4% of the cell, where the density is under 0.001 electrons per bohr³.", "The remaining notes are on the crystal's structure and ground state.", "The magnetic order is undecided, since the lowest states are too close to rank with confidence."]}, "run_times": {"this_property": ["Our DFT code, r²SCAN+U single point with Bader charges (24 atoms, 140 k-points, spin-polarised): 53 s on 16 vCPUs (AMD EPYC)."]}}